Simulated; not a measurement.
{"material": "amorphous In₆₂Ge₁₈Sn₁₃Zn₇ oxide", "nominal_atomic_percent": {"Ge": 6.87, "In": 23.66, "O": 61.83, "Sn": 4.96, "Zn": 2.67}, "how_its_cells_were_made": "The learned potential PET-MAD-S 1.6 cooled 6 melts of about 101 atoms (starting temperature 3000 to 3600 K) at 66 to 200 K/ps, with its pressure corrected to DFT's, to 45% of their starting temperature, and then to 300 K in a few ps. VASP, in r²SCAN+rVV10 without spin, then relaxed each glass's atoms and volume at 0 K. Springs kept the hot anions from pairing. So fast a quench leaves more disorder than a real glass has, and the composition may really crystallise or unmix.", "cell": "Number 3 of 6. One cell's values scatter about the glass's.", "atoms_in_the_cell": {"Ge": 7, "In": 24, "O": 63, "Sn": 5, "Zn": 3}, "structure": {"method": "A learned potential's quench, last relaxed in r²SCAN+rVV10 by our DFT code.", "cubic_cell_side_angstrom": 10.983, "positions_angstrom": {"Ge": [[7.95, 2.23, 7.32], [4.75, 3.72, 0.77], [1.34, 7.35, 1.12], [5.38, 7.37, 7.38], [4.08, 9.83, 7.16], [9.1, 8.11, 2.38], [0.73, 6.92, 3.92]], "In": [[1.93, 2.3, 0.06], [0.69, 10.39, 8.93], [4.12, 6.1, 2.77], [7.45, 5.31, 8.15], [5.92, 8.91, 2.18], [1.74, 5.42, 6.31], [5.35, 1.72, 8.6], [1.1, 9.19, 6.2], [2.22, 1.4, 6.49], [7.93, 9.68, 6.91], [6.0, 9.92, 9.96], [6.9, 6.7, 4.71], [7.42, 0.89, 4.22], [9.91, 7.17, 7.21], [7.23, 4.15, 2.76], [2.75, 9.88, 0.66], [10.33, 10.76, 0.77], [7.89, 2.66, 10.65], [3.42, 4.22, 8.64], [0.09, 3.21, 8.4], [1.03, 10.21, 3.35], [4.19, 0.78, 3.89], [1.92, 3.7, 3.31], [4.87, 3.64, 5.6]], "O": [[8.29, 2.38, 3.19], [8.13, 7.68, 6.28], [1.7, 8.34, 4.4], [3.98, 2.38, 7.24], [0.58, 3.61, 6.37], [0.32, 1.14, 7.64], [7.88, 4.68, 10.09], [0.72, 6.62, 10.65], [10.82, 3.59, 3.8], [8.28, 5.12, 4.35], [9.23, 6.8, 9.27], [0.6, 6.26, 2.29], [2.87, 10.78, 2.61], [4.81, 10.07, 0.67], [3.88, 10.78, 5.7], [4.97, 3.58, 9.92], [2.1, 2.61, 9.07], [0.85, 9.04, 1.48], [6.03, 10.93, 2.87], [10.26, 9.4, 7.26], [1.08, 7.4, 7.32], [7.0, 0.76, 7.33], [6.63, 3.43, 7.42], [8.95, 2.42, 8.72], [10.19, 9.55, 10.1], [10.33, 8.21, 3.58], [2.12, 8.88, 9.85], [3.89, 2.06, 0.84], [5.1, 7.68, 3.64], [5.57, 4.89, 3.94], [3.35, 4.37, 1.83], [3.06, 7.54, 1.39], [6.47, 1.05, 10.28], [2.98, 2.46, 4.64], [5.78, 9.02, 6.78], [6.29, 2.88, 1.32], [8.67, 10.67, 5.25], [3.71, 8.0, 7.53], [3.72, 6.11, 9.71], [7.57, 7.85, 3.11], [8.69, 9.5, 1.34], [9.38, 1.6, 0.55], [6.02, 6.02, 6.47], [9.31, 5.05, 7.19], [9.03, 4.22, 1.46], [10.85, 3.85, 10.34], [6.61, 8.18, 0.2], [5.56, 5.38, 1.13], [8.97, 2.39, 5.89], [2.23, 5.68, 4.19], [10.86, 6.16, 5.29], [2.3, 10.29, 7.51], [1.51, 5.2, 8.41], [7.71, 9.44, 8.98], [10.52, 0.5, 2.71], [9.26, 7.05, 0.93], [0.92, 0.12, 5.23], [1.3, 0.31, 10.82], [5.74, 2.02, 4.62], [1.0, 2.71, 1.76], [4.6, 10.67, 8.65], [3.7, 4.98, 6.69], [6.23, 6.93, 8.85]], "Sn": [[2.07, 7.04, 9.11], [8.61, 8.37, 10.4], [9.71, 5.35, 10.83], [10.04, 2.52, 2.24], [9.8, 4.26, 5.37]], "Zn": [[5.52, 0.97, 1.14], [5.43, 6.54, 10.6], [10.19, 0.65, 6.02]]}}, "density": {"method": "The volume that VASP's r²SCAN+rVV10 gave after the learned potential's quench.", "known_error": "It was 4% from the measured density (root mean square) in 45 oxide glasses and dense films.", "g_per_cm3": 6.34}, "thermal_conductivity": {"method": "Calculated by the harmonic theory of Allen and Feldman, in r²SCAN+rVV10 without spin, by our plane-wave PAW DFT code. That relaxed the cell's atoms again at its volume, to 0.003 eV/Å, and found its force constants by perturbation theory, at 500 eV and Γ. They were interpolated to 4×4×4 wavevectors, with the long-ranged forces of the Born charges. A mode's diffusivity sums its couplings to the others by the heat flux, and we gave that sum's delta function a Gaussian's standard deviation of 1 meV, which is four spacings of the lower half of the modes. The modes have Bose–Einstein statistics, and the structure is frozen at every temperature. Anharmonicity, the long free paths of sound waves, any electrons' heat and a film's interfaces are left out.", "known_error": "It usually reads low, and it failed its check on films. For about 55 bulk oxide glasses at room temperature, it gave a median 0.8 of the measured value, and 0.65 to 1.1 for eight in ten. About a quarter of those were measured as diffusivities, which we multiplied by our own heat capacities. For 19 oxide and nitride films the median was 0.8 too, but that range was 0.5 to 1.6, and it predicted the changes between one laboratory's films no better than assuming none. In–Zn and In–Ga–Zn oxides read 0.45 to 0.75, and no oxide of Hf or Zr could be checked. Other temperatures are nearly unchecked, and the cold values can be much lower still, as Si₃N₄'s was at 100 K.", "at_300_k_w_per_m_k": 0.753, "along_x_y_and_z_at_300_k_w_per_m_k": [0.717, 0.747, 0.795], "by_temperature_w_per_m_k": {"100 K": 0.429, "150 K": 0.561, "200 K": 0.651, "250 K": 0.712, "300 K": 0.753, "400 K": 0.803, "500 K": 0.83, "600 K": 0.846}}, "dielectric_response": {"method": "Perturbation theory in r²SCAN+rVV10 by our DFT code, on a shifted 2×2×2 mesh, with the ions' part from the harmonic modes at Γ. One soft mode can dominate that part in a cell.", "known_error": "These weren't themselves checked against measurements. In 356 oxide cells both constants were a median 2% above those of a method in VASP, whose static constant erred by about 25% against measured oxides. That one was 1.6 to 1.8 times too high for five of nine films with much La or Zr, and only 0.4 to 0.6 of the four highest measured constants, those of Nb₂O₅, SrTa₂O₆, LaLuO₃ and a bismuth borate.", "electronic_dielectric_constant": 4.21, "static_dielectric_constant": 14.8, "mean_born_charges_e": {"Ge": 3.41, "In": 3.28, "O": -2.06, "Sn": 4.1, "Zn": 2.19}}, "notes_on_the_results": {"remarks": ["1 of the 6 melts showed Bragg peaks at first, and ended amorphous only when cooled again, faster."]}, "run_times": ["r²SCAN+rVV10 relaxation, perturbation theory with a field and Allen–Feldman sums in our DFT code (102 atoms): 737 s on 16 vCPUs (AMD EPYC)."]}